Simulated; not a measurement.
{"formula": "RbNaO", "space_group": "P4/nmm", "property": "surface energy and band edges", "of": {"face": "(0 0 1)", "termination": "Rb, with O at 1.06 Å beneath it as cut"}, "method": {"name": "r²SCAN on a slab, with HSE06 for the band edges that are marked so", "program": "dft", "known_error": "In our tests on ten faces, ionisation energies were on average 0.4 eV off in HSE06 and 0.8 in r²SCAN, and up to 1.1 and 1.7 too low (MgO), and seven faces' affinities 0.3 and 0.4 eV off on average, and up to 0.9 and 1.2; the surface energy is untested."}, "notes": ["The cut breaks 12.2 Rb–O (2.92 Å) bonds per nm², for the two new faces together.", "The slab is bare and stoichiometric. A learned potential (PET-OMat) chose its cut and starting positions, from which r²SCAN relaxed it, with its middle held. A reconstruction may have been missed.", "The remaining notes are on the crystal's structure and ground state.", "The gap in r²SCAN is typically 20 to 30% too narrow, by our tests."], "caution": "Some of these results are doubtful; see the notes after them.", "structure": {"origin_choice": 2, "cell": {"a": 4.05, "c": 6.498}, "sites": [["Rb", "2c", 0.25, 0.25, 0.357], ["Na", "2a", 0.75, 0.25, 0], ["O", "2c", 0.25, 0.25, 0.8063]], "relaxed_in": "r²SCAN", "starting_structure": "a calculated one from the Materials Project", "slab": {"atoms": 18, "thickness_A": 19.5, "surface_cell": {"a": 4.05, "b": 4.05, "gamma": 90.0}}}, "values": {"surface_energy_J_per_m2": 0.22, "ionisation_energy_eV": 1.61, "electron_affinity_eV": -1.3, "ionisation_energy_hse06_eV": 2.1, "electron_affinity_hse06_eV": -1.57, "tensile_surface_stress_averaged_over_directions_N_per_m": 1.1, "outer_atoms_move_out_from_slab_middle_A": {"Rb": 0.05}}, "ground_state": {"method": "r²SCAN", "program": "dft", "energy_above_hull_meV_per_atom": 0, "magnetic_order": "none"}, "notes_on_the_results": {"notes": ["The ionisation energy lies outside the usual range, so it may be wrong.", "The slab's lowest empty level lies 1.9 eV below the crystal's conduction band. It isn't counted as a state of the face, since it is bound by under 0.7 eV, if at all, and so probably spreads into the vacuum.", "The remaining notes are on the crystal's structure and ground state.", "Learned potentials relaxed some other structures of this formula and put them higher, and DFT didn't calculate them, so one may still be lower."]}, "run_times": {"this_property": ["The learned potential PET-OMat, first guess at the structure, which DFT may not use (6 atoms): 15 s on 4 vCPUs (Intel Xeon).", "The learned potential PET-OMat, screening and relaxations of candidate slabs, 3 runs (at most 128 atoms): from 47 s (1 face) to 3.6 min (12 faces) on 16 vCPUs, summing to 5.4 min.", "r²SCAN relaxation in a fixed cell (12 atoms, 16 k-points, cell with vacuum, 5 steps): 6 s on 4 vCPUs (AMD EPYC 9R45).", "r²SCAN single point, 2 runs: 5 s (6 atoms, 294 k-points) and 9 s (12 atoms, 49 k-points, cell with vacuum) on 4 vCPUs (Intel Xeon).", "r²SCAN relaxation in a fixed cell, 7 runs (cell with vacuum): from 12 s (18 atoms, 36 k-points, 2 steps) to 8.3 min (48 atoms, 8 k-points, 8 steps) on 16 vCPUs (Intel Xeon), summing to 16 min.", "r²SCAN single point, 10 runs: from 5 s (6 atoms, 120 k-points) to 92 s (30 atoms, 15 k-points, cell with vacuum) on 4 vCPUs (Intel Xeon), summing to 4.7 min.", "r²SCAN single point, 4 runs (cell with vacuum): from 24 s (48 atoms, 10 k-points) to 35 s (72 atoms, 10 k-points) on 16 vCPUs (Intel Xeon), summing to 1.9 min.", "r²SCAN single point with band energies, 4 runs (cell with vacuum): from 20 s (18 atoms, 49 k-points, bands at 23 k-points) to 2.6 min (72 atoms, 10 k-points, bands at 21 k-points) on 16 vCPUs (Intel Xeon), summing to 4.8 min.", "r²SCAN single point with band energies, 2 runs (6 atoms, bands at 1 k-point): 3 s (108 k-points) and 3 s (64 k-points) on 4 vCPUs (Intel Xeon).", "HSE06 single point with band energies (6 atoms, 108 k-points, bands at 3 k-points): 24 s on 16 vCPUs (Intel Xeon).", "HSE06 single point, 4 runs (cell with vacuum): from 14 s (24 atoms, 6 k-points) to 47 s (48 atoms, 3 k-points) on 16 vCPUs (Intel Xeon), summing to 1.8 min.", "Together these used 8.5 vCPU-hours.", "These runs were for 4 cuts of its faces together."]}}